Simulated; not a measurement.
{"formula": "ZnSiN2", "space_group": "Pna2_1", "property": "point defect", "of": {"defect": "interstitial N"}, "method": {"name": "r²SCAN supercell at one k-point, searched from several starting structures in PBEsol, relaxed in VASP, given its energies by single points in our DFT code, corrected for its size, and set against HSE06's band edges, with VASP's changes of energy in a larger supercell of 160 atoms", "program": "VASP 6.6.1 for the supercells' structures, with our DFT code for their energies, our DFT code for the band edges and the permittivity, and pydefect 0.10.1 for the correction", "known_error": "This sort of defect wasn't checked systematically, but donors' levels deeper than 0.1 eV were 0.4 eV from measured ones on average, and anion vacancies' 0.6 eV; formation energies were 0.5 eV off for Schottky and Frenkel pairs, nearly all in halides, and a like calculation of neutral oxygen vacancies was 0.8 eV off; those tests had no larger supercell. All those tests but the oxygen vacancies' had VASP's energies for the supercells, and not our DFT code's. The cells weren't relaxed again in our DFT code, which would usually change the energies only slightly. A capture's relaxation and emission peak are more sensitive to that."}, "notes": ["Charges from +3 to −3 were calculated, in a supercell of 64 atoms whose images lie 9.6 Å apart. There, at one mean-value k-point, away from Γ, VASP relaxed 56 defect structures with PBEsol, and then, with r²SCAN, the best at each charge that the defect held. A relaxation stops, often at its first step in the second functional, once it is predicted to gain under 4 meV more in the first or 8 meV in the second, and that gain is counted. One that runs out of steps may have up to 50 meV left. The size correction (after Kumagai and Oba) uses a static permittivity of 9.0 to 9.8 by axis.", "N₂ is taken as no richer than at 1000 K and 1 bar, and all else is at 0 K.", "The remaining notes are on the crystal's structure and ground state.", "The gap in r²SCAN is typically 20 to 30% too narrow, by our tests."], "caution": "Some of these results are doubtful; see the notes after them.", "structure": {"cell": {"a": 5.235, "b": 6.254, "c": 5.022}, "sites": [["Zn", "4a", 0.0836, 0.1245, 0], ["Si", "4a", 0.0727, 0.6251, 0.001], ["N", "4a", 0.0555, 0.5988, 0.3469], ["N", "4a", 0.1077, 0.1519, 0.4055]], "relaxed_in": "r²SCAN", "starting_structure": "a calculated one from the Materials Project"}, "values": {"host_band_gap_eV": 4.85, "stable_charges": [2, 1, 0, -1, -3], "transition_levels": [{"charges": "+2/+1", "above_valence_band_eV": 0.96, "below_conduction_band_eV": 3.89}, {"charges": "+1/0", "above_valence_band_eV": 2.18, "below_conduction_band_eV": 2.68}, {"charges": "0/-1", "above_valence_band_eV": 2.9, "below_conduction_band_eV": 1.96}, {"charges": "-1/-3", "above_valence_band_eV": 4.82, "below_conduction_band_eV": 0.04}], "formation_energy_with_fermi_level_at_valence_band_top_eV": {"+3": 2.96, "+2": 2.81, "+1": 3.77, "0": 5.95, "-1": 8.84, "-2": 14.0, "-3": 18.48}, "formation_energy_with_fermi_level_in_mid_gap_eV": 5.95, "growth_for_these_energies": {"favours_the_defect": "most", "chemical_potentials_from_elements_at_0_K_eV": {"N": -1.03}, "in_equilibrium_with": ["N₂ gas at 1000 K and 1 bar"]}, "opposite_growth": {"chemical_potentials_from_elements_at_0_K_eV": {"N": -1.31}, "in_equilibrium_with": ["elemental Zn", "solid Si₃N₄ from the Materials Project"], "adds_to_formation_energy_eV": 0.28}, "unpaired_electrons": {"+2": 1, "+1": 2, "0": 1, "-1": 0, "-3": 0}, "capture_of_a_carrier": {"charge_before": 1, "captures": "electron", "zero_phonon_line_eV": 2.68, "relaxation_energy_eV": 0.86, "mean_phonon_energy_meV": null, "huang_rhys_factor": null, "classical_barrier_to_nonradiative_capture_eV": null, "emission_peak_if_radiative_eV": 1.82, "emission_width_at_300_K_eV": 0.67}}, "ground_state": {"method": "r²SCAN", "program": "our DFT code", "energy_above_hull_meV_per_atom": 0, "magnetic_order": "none"}, "notes_on_the_results": {"notes": ["Aligned by the mean electrostatic potential, HSE06's valence-band top lies 0.70 eV below r²SCAN's, and its conduction-band bottom 0.24 eV above r²SCAN's, whose gap is 3.91 eV with the supercell's settings. Unless it is said below, a deep level stays put while those edges move, so its depth changes by that edge's shift.", "The formation energies and levels are from single points in our DFT code with r²SCAN, at the same k-point, on the structures that VASP relaxed: the perfect cell's and the defect's at charges of +3, +2, +1, 0, −1, −2 and −3, and also as the trapped hole distorts it. The elements' energies are our DFT code's too, as the chemical potentials are. The structures, the spins, the orbitals that decide which states count, the changes in the larger supercell and the relaxation that follows a capture are VASP's. So are r²SCAN's own gap and band edges above.", "With r²SCAN, VASP also relaxed the states that are stable or nearly so in a larger supercell, of 160 atoms whose images lie 12.5 Å apart, and corrected them likewise. That changed their energies by +0.01 eV at +3, +0.01 eV at +2, −0.03 eV at +1, +0.01 eV at 0, +0.03 eV at −1, +0.11 eV at −2 and +0.21 eV at −3. The results include those changes, while the structures, the relaxation that follows a capture and any other state's energy are the first cell's. Counting from the valence-band top, the first cell alone gave (+2/+1) at 1.00 eV; (+1/0) at 2.13 eV; (0/−1) at 2.88 eV; (−1/−3) at 4.72 eV.", "The level (−1/−3) takes more than one electron at once (negative U), and there the charge −2 lies 0.34 eV higher.", "At a charge of −3, it has 3 Si at 1.85 to 2.03 Å and 2 Zn at 1.89 to 2.26 Å, and one N atom has moved 0.9 Å away from it. At a charge of −1, it has 1 N at 1.52 Å, 1 Si at 1.77 Å and 1 Zn at 1.84 Å. At a charge of 0, with one unpaired electron and 62% of the atoms' spin on one N, it has 1 N at 1.41 Å. At a charge of +1, with two unpaired electrons and 73% of the atoms' spin on two N, it has 1 N at 1.29 Å. At a charge of +2, with one unpaired electron and 66% of the atoms' spin on one N, it has 1 N at 1.22 Å.", "At a charge of +3 it or the atoms near it can rearrange, but the best such structure that was found misses being stable by 0.16 eV where it comes nearest: it has 2 N at 1.31 to 1.44 Å.", "From its element at 0 K, whatever else that would form, it costs 1.03 eV less.", "At a charge of +1 the defect can capture an electron from the conduction-band bottom, which frees 2.68 eV. The atoms then rearrange, by 18.6 amu^½ Å in mass-weighted distance, and give 0.86 eV to phonons, so the emission peaks at 1.82 eV. Of that relaxation, 0.23 eV is the correction for the cell's size, mostly for the ions' polarisation beyond it. The motion and its forces are only those within the cell. An atom moves by 1.5 Å or more, so that distance is too long if a like site lies nearer. By the forces that set off that motion, the phonons' mean energy is 89 meV, and so the Huang–Rhys factor is 9.6. That makes the band 0.65 eV wide at half its height in the cold, and 0.67 eV at 300 K. The two states' parabolas cross 0.97 eV up, which is the classical barrier to capture without light. Any error in HSE06's gap passes into these energies. One pair of parabolas doesn't describe so long a move, so the phonons' energy, the Huang–Rhys factor and the barrier can't be trusted. In our tests in GaN, this method's emission peaks were 0.15 to 0.9 eV too low.", "That near the conduction-band bottom, and at so high a charge, (−1/−3) may not lie in the gap at all, given the error of the correction for the cell's size.", "The size correction reaches 2.2 eV in the first supercell, so the energy at a charge of +3 and −3 is less sure. The level (−1/−3) lies inside r²SCAN's own conduction band, and would leave the gap if it moved with that edge to HSE06's. Each charge's spin was chosen at a k-point that splits degenerate levels, and in PBEsol unless another came close there, so a higher one may be the true one. Only its likeliest places were calculated, so a lower one may have been missed. Only the nearest neighbours are listed, so longer bonds may be left out. HSE06 often makes so wide a gap too narrow, by a few tenths of an eV or, in the widest, by over 2 eV, so levels may lie further from one edge or both than is given, and one just inside the true gap may be missed. The edges' error also passes into the formation energies of charged states, and of those with a shallow or localised carrier."]}, "run_times": {"this_property": ["Our DFT code, r²SCAN single point, 10 runs: from 8 s (16 atoms, 72 k-points) to 33 s (65 atoms, 1 k-point, spin-polarised, charged cell) on 4 vCPUs (Intel Xeon), summing to 3.4 min.", "Our DFT code, HSE06 single point with band energies (16 atoms, 36 k-points, bands at 8 k-points): 66 s on 16 vCPUs (AMD EPYC).", "Our DFT code, r²SCAN single point with band energies (16 atoms, 108 k-points, bands at 4 k-points): 10 s on 4 vCPUs (AMD EPYC).", "Our DFT code, r²SCAN DFPT Γ-point phonons, permittivity and Born charges with their ground state (16 atoms, 72 k-points, further k-points of its own for the field's response): 4 s on one H100 GPU.", "pydefect, finite-size charge corrections, 73 runs: 2 to 5 s each on 4 vCPUs, summing to 2.7 min.", "Our DFT code, r²SCAN single point with band energies (16 atoms, 108 k-points, bands at 14 k-points): 16 s on 4 vCPUs (Intel Xeon).", "Its runs, timed or not, include those on the perfect crystal, and any on an element, but not those behind its hull of competing phases."]}}